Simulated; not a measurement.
{"material": "amorphous SiO₂/largely crystalline HfO₂ with an oxide layer of 75% B and 25% Nb", "family": "dipole layers between amorphous silica and largely crystalline hafnia", "design": {"dopant": "Nb", "codopant": "B", "share": 75}, "added_cations_1e14_per_cm2": {"B": 5.44, "Nb": 1.81}, "method": "Learned potentials made this structure. NEP89 quenched the two films, and PET-MAD relaxed them, and then, with every mass set to 25 u, melted the middle of the stack at 5000 K, held it at 3200 K for 4.5 ps, cooled it to 1400 K in 9 ps and then to 100 K, and relaxed it. r²SCAN at 500 eV (PAW, Γ point, dipole correction) then relaxed it for up to 12 steps, towards 0.12 eV/Å. Atoms tagged 0 stayed where the potentials put them, and those tagged 2 moved as one body. The undoped stacks' and crystalline oxides' values were calculated beforehand in the DFT code, with the same PAW files. A threshold shift is the vacuum step of a blank, which is the same stack with a layer of HfO₂, less this stack's.", "check_against_measurements": "This method missed its check: for six elements, differences between mean shifts were 0.32 V off, where 0.25 was allowed and predicting no change gives 0.44. That supports a large change's direction, and not its size. The other quantities are unchecked. No measured shift was compared for B. No measured shift was compared for Nb.", "limits": "There is no silicon channel, gate metal or fixed charge, and the layer was put at the interface by hand. The potentials have no explicit long-range electrostatics. PET-MAD's energies favour large dipoles more than r²SCAN's do, so it probably exaggerates differences between layers. The slab's free faces can set its gap. The melt's height is fixed by an assumed volume for each oxide, which the added thickness mostly repeats.", "note": "This is one small glass. Its step scatters from glass to glass by 0.6 to 1.2 V, depending on the layer, so only the mean of many is a prediction. A state's shares are as the DFT code divides it among the atoms, and another division would give other shares.", "zero_of_the_shifts": "The blank only adds HfO₂ to HfO₂, which should shift nothing, yet its vacuum step lies 0.26 ± 0.05 V from that of the stack with no layer, for an unknown cause. So the zero of these shifts is unsure by about that much, and those from the blank were mostly more negative than the measured ones. This layer's mean shift is negative from the blank and positive from the stack with no layer, so the calculation doesn't show which way it moves a threshold.", "threshold_shift_of_all_cells_V": {"mean": -0.099, "standard_error": 0.079, "cells": 126, "mean_from_the_stack_with_no_layer": 0.168}, "r2SCAN": {"vacuum_step_hafnia_less_silica_eV": -1.137, "slab_gap_eV": 3.443, "highest_filled_state_shares": {"O": 0.95, "Si": 0.01, "Hf": 0.04, "Nb": 0.0, "B": 0.0}, "lowest_empty_state_shares": {"O": 0.3, "Si": 0.0, "Hf": 0.06, "Nb": 0.62, "B": 0.01}, "threshold_shift_V": 0.035, "largest_force_left_eV_per_angstrom": 0.105, "dopants": {"B": {"effective_coordination_number": 2.98, "oxygen_bond_angstrom": 1.374, "share_of_its_oxygens_on_Si": 0.33, "share_of_its_oxygens_on_Hf": 0.5}, "Nb": {"effective_coordination_number": 4.4, "oxygen_bond_angstrom": 1.911, "share_of_its_oxygens_on_Si": 0.0, "share_of_its_oxygens_on_Hf": 0.73}}, "Si_O_Si_bridges": 44, "oxygens_on_one_Si": 8, "O_O_bonds": 0}, "structure_from_the_learned_potentials": {"cell_angstrom": [10.5, 10.5, 29.0], "elements": "O Si O Si O O Si Si O Si O Si O O O O Si O O O O Si Si O O O Si O O O O O Si O O O O Si O O O O Si O O Si Si Si O O O Si O O Si O O O O O O Si Si O O O O O Si Si Si Si O O O O O Hf O Hf O Hf O O O O Hf O O O Hf O O O Hf Hf O O O O O Hf O O O Hf O O O O O Hf Hf Hf Hf Hf Hf O O Hf O O O O Hf Hf O Hf O O Hf O Hf O O O O Hf Hf Hf O O O O O O O Nb O O B Nb O O O O O O B O O O B B B B", "tags": "1100011110000011101010000110011010101000100101000000110010011111111111001212111211112212122112111112212212221221121221222122121222221111221212111111111111111111111111", "positions_angstrom": [[5.273, 3.196, 15.315], [6.958, 1.802, 12.5], [5.775, 4.204, 5.563], [0.482, 7.724, 6.206], [7.397, 4.171, 7.573], [2.832, 3.748, 9.98], [5.872, 0.853, 10.06], [1.648, 7.833, 14.308], [7.112, 3.362, 12.238], [7.151, 4.893, 6.126], [1.87, 5.605, 8.441], [2.647, 4.184, 8.452], [4.549, 8.046, 6.464], [10.038, 4.964, 7.437], [6.618, 2.235, 9.555], [7.068, 5.201, 10.349], [6.329, 6.557, 9.84], [0.224, 9.252, 5.662], [7.509, 7.684, 9.774], [6.677, 8.81, 7.577], [5.727, 1.145, 11.652], [1.114, 0.074, 6.114], [10.056, 5.0, 5.806], [2.691, 8.866, 8.367], [0.391, 0.531, 7.482], [1.817, 6.405, 14.992], [2.644, 3.969, 11.571], [0.072, 7.45, 7.782], [1.223, 1.496, 5.333], [10.236, 5.781, 9.96], [9.69, 3.296, 10.854], [8.544, 4.627, 5.302], [3.139, 9.875, 9.622], [0.797, 4.043, 5.326], [2.756, 2.447, 12.152], [3.434, 2.932, 5.617], [6.95, 10.183, 9.898], [5.918, 7.465, 7.095], [4.088, 4.281, 7.716], [10.306, 6.548, 5.324], [4.408, 6.105, 15.679], [8.363, 1.619, 7.667], [0.286, 5.98, 8.462], [1.191, 4.654, 11.878], [2.669, 10.062, 6.168], [7.444, 4.882, 11.912], [9.507, 0.617, 8.29], [7.537, 9.067, 8.922], [5.611, 6.534, 8.387], [2.092, 7.518, 6.154], [8.942, 9.605, 8.394], [4.738, 3.371, 6.52], [8.395, 1.191, 12.08], [9.786, 1.021, 9.805], [7.131, 2.637, 8.057], [1.788, 3.089, 7.579], [8.99, 5.31, 12.211], [5.706, 2.26, 7.29], [6.842, 6.506, 6.158], [6.371, 5.672, 12.82], [4.52, 0.239, 9.378], [9.67, 1.717, 11.226], [4.888, 6.106, 12.324], [5.126, 6.845, 10.9], [3.837, 4.876, 12.173], [0.456, 1.312, 12.099], [3.208, 8.842, 10.876], [2.132, 0.563, 10.165], [2.006, 1.058, 11.733], [10.197, 4.786, 11.246], [1.808, 2.898, 5.942], [3.081, 8.616, 6.802], [3.454, 6.36, 18.632], [2.012, 9.04, 23.694], [6.58, 1.569, 14.056], [5.513, 9.038, 23.69], [7.084, 3.903, 17.738], [0.456, 6.414, 19.411], [1.675, 7.811, 20.023], [3.763, 2.641, 23.256], [1.827, 3.645, 16.329], [3.793, 4.491, 19.385], [9.0, 10.208, 19.955], [2.551, 10.263, 19.995], [3.766, 4.11, 21.865], [7.265, 4.109, 21.874], [7.155, 2.775, 19.46], [2.021, 6.597, 23.639], [3.432, 8.74, 17.766], [0.262, 4.113, 21.878], [7.262, 2.636, 23.261], [10.252, 2.521, 16.434], [5.322, 8.265, 15.321], [9.012, 6.596, 23.646], [3.527, 8.285, 19.772], [2.623, 6.961, 16.801], [4.426, 1.085, 15.014], [2.638, 8.69, 15.368], [2.508, 2.745, 19.228], [2.016, 3.789, 23.686], [7.267, 1.384, 21.675], [4.216, 9.853, 16.301], [3.771, 6.639, 21.68], [0.255, 1.387, 21.68], [6.118, 6.383, 17.705], [5.515, 5.228, 22.162], [0.26, 9.359, 21.88], [7.266, 6.637, 21.684], [8.999, 3.171, 20.112], [3.761, 9.358, 21.874], [9.011, 3.788, 23.694], [7.096, 7.854, 16.432], [0.411, 3.028, 19.836], [3.764, 7.89, 23.267], [3.502, 2.548, 16.402], [0.262, 7.892, 23.274], [9.013, 5.229, 22.17], [7.401, 1.177, 18.469], [5.514, 1.345, 23.626], [7.263, 7.889, 23.27], [3.762, 1.384, 21.674], [9.992, 9.848, 17.795], [7.265, 9.356, 21.876], [5.514, 6.594, 23.64], [3.817, 1.235, 19.54], [0.261, 2.641, 23.264], [5.605, 5.277, 20.085], [5.514, 10.472, 22.157], [0.265, 6.639, 21.688], [9.011, 9.04, 23.698], [2.011, 10.476, 22.163], [5.51, 3.787, 23.687], [7.042, 6.643, 19.548], [9.003, 5.961, 19.918], [0.26, 4.107, 18.114], [1.747, 4.942, 20.099], [2.011, 1.349, 23.631], [9.011, 10.476, 22.164], [6.984, 9.808, 19.023], [2.016, 5.229, 22.164], [5.143, 2.835, 19.783], [9.009, 1.346, 23.637], [7.168, 5.922, 15.509], [5.428, 0.079, 20.073], [2.094, 0.816, 16.393], [5.732, 8.137, 19.82], [10.07, 10.402, 15.169], [6.061, 4.87, 16.532], [0.832, 6.874, 17.554], [8.483, 8.653, 15.318], [9.691, 9.073, 14.925], [0.284, 0.739, 16.661], [2.113, 7.981, 12.756], [4.294, 4.07, 17.479], [4.441, 7.127, 13.478], [0.125, 1.236, 18.839], [6.097, 9.572, 17.187], [2.547, 10.317, 12.631], [4.724, 7.116, 14.804], [0.093, 8.286, 14.307], [7.925, 8.074, 18.297], [4.272, 1.071, 17.572], [5.477, 1.94, 14.75], [2.637, 9.038, 12.103], [9.861, 0.065, 18.967], [0.622, 3.518, 16.938]]}, "structure_after_r2SCAN": {"cell_angstrom": [10.5, 10.5, 29.0], "elements": "O Si O Si O O Si Si O Si O Si O O O O Si O O O O Si Si O O O Si O O O O O Si O O O O Si O O O O Si O O Si Si Si O O O Si O O Si O O O O O O Si Si O O O O O Si Si Si Si O O O O O Hf O Hf O Hf O O O O Hf O O O Hf O O O Hf Hf O O O O O Hf O O O Hf O O O O O Hf Hf Hf Hf Hf Hf O O Hf O O O O Hf Hf O Hf O O Hf O Hf O O O O Hf Hf Hf O O O O O O O Nb O O B Nb O O O O O O B O O O B B B B", "tags": "1100011110000011101010000110011010101000100101000000110010011111111111001212111211112212122112111112212212221221121221222122121222221111221212111111111111111111111111", "positions_angstrom": [[5.327, 3.295, 15.435], [6.962, 1.827, 12.532], [5.775, 4.204, 5.563], [0.482, 7.724, 6.206], [7.397, 4.171, 7.573], [2.851, 3.779, 9.983], [5.884, 0.845, 10.086], [1.648, 7.983, 14.433], [7.093, 3.377, 12.207], [7.151, 4.893, 6.126], [1.87, 5.605, 8.441], [2.647, 4.184, 8.452], [4.549, 8.046, 6.464], [10.038, 4.964, 7.437], [6.611, 2.228, 9.55], [7.049, 5.216, 10.352], [6.317, 6.574, 9.851], [0.224, 9.252, 5.662], [7.507, 7.685, 9.767], [6.677, 8.81, 7.577], [5.755, 1.138, 11.677], [1.114, 0.074, 6.114], [10.056, 5.0, 5.806], [2.691, 8.866, 8.367], [0.391, 0.531, 7.482], [1.799, 6.554, 15.118], [2.653, 4.02, 11.571], [0.072, 7.45, 7.782], [1.223, 1.496, 5.333], [10.219, 5.782, 9.951], [9.693, 3.301, 10.84], [8.544, 4.627, 5.302], [3.126, 9.87, 9.64], [0.797, 4.043, 5.326], [2.774, 2.494, 12.133], [3.434, 2.932, 5.617], [6.963, 10.182, 9.904], [5.918, 7.465, 7.095], [4.088, 4.281, 7.716], [10.306, 6.548, 5.324], [4.43, 6.19, 15.761], [8.363, 1.619, 7.667], [0.286, 5.98, 8.462], [1.187, 4.678, 11.864], [2.669, 10.062, 6.168], [7.434, 4.897, 11.913], [9.507, 0.617, 8.29], [7.537, 9.067, 8.922], [5.611, 6.534, 8.387], [2.092, 7.518, 6.154], [8.942, 9.605, 8.394], [4.738, 3.371, 6.52], [8.407, 1.221, 12.118], [9.772, 1.02, 9.808], [7.131, 2.637, 8.057], [1.788, 3.089, 7.579], [8.985, 5.311, 12.206], [5.706, 2.26, 7.29], [6.842, 6.506, 6.158], [6.38, 5.685, 12.84], [4.53, 0.206, 9.424], [9.671, 1.726, 11.229], [4.899, 6.156, 12.367], [5.141, 6.887, 10.932], [3.826, 4.943, 12.192], [0.474, 1.339, 12.084], [3.132, 8.84, 10.9], [2.14, 0.586, 10.16], [2.027, 1.104, 11.723], [10.19, 4.792, 11.239], [1.808, 2.898, 5.942], [3.081, 8.616, 6.802], [3.483, 6.465, 18.726], [2.035, 9.176, 23.814], [6.571, 1.676, 14.094], [5.535, 9.174, 23.81], [7.123, 4.068, 17.875], [0.493, 6.536, 19.53], [1.736, 7.908, 20.168], [3.786, 2.776, 23.376], [1.892, 3.846, 16.518], [3.821, 4.618, 19.504], [9.024, 10.358, 20.067], [2.566, 10.4, 20.121], [3.788, 4.246, 21.985], [7.287, 4.245, 21.994], [7.165, 2.93, 19.587], [2.044, 6.733, 23.759], [3.456, 8.858, 17.882], [0.285, 4.249, 21.998], [7.285, 2.772, 23.381], [10.294, 2.745, 16.561], [5.321, 8.358, 15.406], [9.035, 6.732, 23.766], [3.556, 8.428, 19.902], [2.646, 7.091, 16.914], [4.452, 1.194, 15.133], [2.66, 8.825, 15.469], [2.532, 2.872, 19.32], [2.039, 3.925, 23.806], [7.289, 1.52, 21.795], [4.232, 9.964, 16.412], [3.794, 6.774, 21.8], [0.278, 1.523, 21.8], [6.133, 6.523, 17.801], [5.538, 5.363, 22.282], [0.283, 9.494, 22.0], [7.288, 6.772, 21.804], [9.013, 3.297, 20.255], [3.784, 9.494, 21.994], [9.033, 3.923, 23.814], [7.105, 7.989, 16.536], [0.417, 3.157, 19.974], [3.787, 8.025, 23.387], [3.536, 2.679, 16.541], [0.285, 8.028, 23.394], [9.035, 5.364, 22.29], [7.387, 1.327, 18.607], [5.537, 1.48, 23.746], [7.286, 8.024, 23.39], [3.784, 1.519, 21.794], [9.976, 10.036, 17.88], [7.288, 9.492, 21.996], [5.537, 6.73, 23.76], [3.836, 1.368, 19.661], [0.284, 2.776, 23.384], [5.639, 5.399, 20.197], [5.536, 10.608, 22.277], [0.287, 6.775, 21.808], [9.033, 9.176, 23.818], [2.034, 10.612, 22.283], [5.533, 3.922, 23.807], [7.073, 6.763, 19.65], [9.035, 6.087, 20.041], [0.287, 4.296, 18.278], [1.792, 5.081, 20.236], [2.034, 1.484, 23.751], [9.034, 10.612, 22.284], [7.0, 9.941, 19.13], [2.038, 5.365, 22.284], [5.16, 2.953, 19.932], [9.032, 1.481, 23.757], [7.168, 6.055, 15.59], [5.43, 0.182, 20.186], [2.071, 0.985, 16.494], [5.771, 8.254, 19.935], [10.02, 10.604, 15.267], [6.092, 5.002, 16.638], [0.875, 7.063, 17.69], [8.466, 8.813, 15.403], [9.675, 9.266, 15.03], [0.261, 0.943, 16.749], [2.116, 8.072, 12.872], [4.365, 4.174, 17.613], [4.497, 7.169, 13.545], [0.137, 1.399, 18.952], [6.111, 9.697, 17.294], [2.588, 10.388, 12.635], [4.752, 7.195, 14.881], [0.115, 8.497, 14.435], [7.941, 8.206, 18.407], [4.266, 1.177, 17.689], [5.5, 2.047, 14.846], [2.625, 9.092, 12.151], [9.87, 0.228, 19.067], [0.67, 3.716, 17.097]]}, "run_times": ["melt and quench of 2 cells with the learned potential PET-MAD, 64 runs (166 atoms): 2,622 to 7,358 s each on 4 vCPUs (AMD EPYC, Intel Xeon).", "r²SCAN relaxation, 128 runs (166 atoms): 108 to 1,376 s each on 16 vCPUs (AMD EPYC, Intel Xeon).", "HSE06 single point, 4 runs (166 atoms): 600 to 848 s each on 16 vCPUs (AMD EPYC, Intel Xeon)."]}